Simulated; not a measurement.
{"formula": "PbIn2ThTe4", "space_group": "P2/m", "property": "refractive index and optical absorption", "method": {"name": "r²SCAN with spin–orbit coupling, by independent particles, with the shift that would give HSE06's gap without the coupling, and without excitons, local fields or phonons", "program": "dft", "known_error": "In our tests it missed 15 measured gaps of compounds of Tl, Pb or Bi by 0.4 eV on average, mostly too low, and eight refractive indices were 4% too high."}, "notes": ["Each transition is smeared by 0.1 eV, which limits how well an onset is placed.", "The remaining notes are on the crystal's structure and ground state.", "The ground state's two gaps alone don't show whether spin–orbit coupling has inverted the bands.", "Without spin–orbit coupling, the gap in r²SCAN+rVV10 of a compound of Pb, Bi or Po can be far wider than the real one, as it is in PbTe and Bi₂Te₃.", "With spin–orbit coupling a gap in r²SCAN+rVV10 is usually too narrow, unless the bands are inverted, so it needn't be nearer the real one than the gap without."], "structure": {"cell": {"a": 7.878, "b": 4.546, "c": 8.297, "beta": 108.07}, "sites": [["Pb", "1a", 0, 0, 0], ["In", "1f", 0, 0.5, 0.5], ["In", "1g", 0.5, 0, 0.5], ["Th", "1e", 0.5, 0.5, 0], ["Te", "2m", 0.2674, 0, 0.7694], ["Te", "2n", 0.2582, 0.5, 0.234]], "relaxed_in": "r²SCAN+rVV10", "starting_structure": "a calculated one from the Alexandria database"}, "values": {"refractive_index_at_long_wavelengths": 3.91, "electronic_permittivity": 15.3, "refractive_index_at_589_nm": 4.57, "refractive_index_at_589_nm_by_polarisation": {"at 50° from c": 4.32, "along b": 4.42, "at 32° from a": 4.99}, "birefringence_at_long_wavelengths": 0.27, "birefringence_at_589_nm": 0.677, "abbe_number": null, "onset_of_direct_absorption_at_1_per_μm_eV": 0.95, "onset_above_band_gap_eV": 0.56, "onset_of_direct_absorption_at_10_per_μm_eV": 1.42, "direct_absorption_at_589_nm_per_μm": 29, "efficiency_of_an_ideal_solar_cell_0.5_μm_thick_by_direct_absorption_percent": 6.8}, "ground_state": {"method": "r²SCAN+rVV10", "program": "dft", "energy_above_hull_meV_per_atom": 50, "magnetic_order": "none"}, "notes_on_the_results": {"notes": ["Every transition is moved up by 0.11 eV, which without the coupling would make the least direct gap 0.66 eV, as in HSE06. The coupling narrows r²SCAN's least direct gap by 0.03 eV, to 0.52 eV, which the shift makes 0.63 eV. It narrows r²SCAN's band gap by 0.24 eV, and the same change turns the 0.63 eV in HSE06 into 0.39 eV.", "Direct absorption that is under 1 per μm, but can still matter in a thick piece, begins at the least direct gap of 0.63 eV.", "Some polarisation reaches 1 per μm at 0.87 eV, and at 1.18 eV all of them do, a spread of 0.31 eV. The first polarisation lies along b and the last at 29° from a, 90° apart.", "Up to 8 eV, the mean ε₂, smoothed by 0.1 eV, has a peak of 20 at 3.3 eV.", "Light of 589 nm lies above the direct gap, so the index there is the real part of a complex one, which we haven't tested and which can change fast with the wavelength. The mean index doesn't rise from 656 nm to 486, where it is 4.51 and 4.34, so it has no Abbe number.", "Sunlight (AM1.5G) offers 67.1 mA/cm² above the band gap of 0.39 eV, of which a film 500 nm thick on a mirror, with no reflection at its front, absorbs 52.3 by direct transitions. With only the radiative loss of a perfect absorber with that gap, a film's efficiency would be 6.8%.", "Without the coupling, by the same functional and shift, absorption would reach 1 per μm at 1.37 eV, which is 0.74 eV above its band gap of 0.63 eV; the spread between polarisations would be 0.18 eV; at 589 nm the absorption would be 34 per μm and the index 4.70; a film's efficiency would be 11.8%."]}, "run_times": {"this_property": ["r²SCAN single point, 2 runs (8 atoms): 10 s (32 k-points) and 23 s (140 k-points) on 4 vCPUs (Intel Xeon).", "r²SCAN single point with band energies (8 atoms, 80 k-points, bands at 137 k-points): 13 s on 16 vCPUs (Intel Xeon).", "r²SCAN single point with band energies (8 atoms, 80 k-points, bands at 15 k-points): 21 s on 4 vCPUs (Intel Xeon).", "HSE06 single point with band energies (8 atoms, 54 k-points, bands at 6 k-points): 41 s on 16 vCPUs (Intel Xeon).", "r²SCAN+SOC single point with band energies (8 atoms, 54 k-points, with a search for the band edges over many further k-points): 21 s on 16 vCPUs (Intel Xeon).", "r²SCAN+SOC ground state and band symmetries (8 atoms, 96 k-points): 92 s on 16 vCPUs (Intel Xeon).", "r²SCAN+SOC single point with independent-particle optics (8 atoms, 128 k-points, 1,024-point k-mesh for the optics, 238 bands): 7.9 min on 16 vCPUs (Intel Xeon).", "r²SCAN single point with independent-particle optics (8 atoms, 128 k-points, 1,024-point k-mesh for the optics, 119 bands): 61 s on 16 vCPUs (Intel Xeon).", "r²SCAN single point with independent-particle optics (8 atoms, 120 k-points, 60-point k-mesh for the optics, 119 bands, k·p interpolation between the k-points): 2.3 min on 4 vCPUs (Intel Xeon).", "Together these used 3.3 vCPU-hours."]}}